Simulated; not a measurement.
{"series": "Core levels after adsorption of HF on monoclinic HfO₂(-111)", "what_changes": "how the surface is ended", "about": "These values are gathered from the members' own records, and the series may have further members that aren't given here. A pair of members is compared in the methods that have both. The methods disagree on it if two put it in opposite orders, each by more than any stated margin, and it's otherwise too close to tell if one is within that margin. Signs are counted likewise. A percentage is null where the mean size is within the margin. Agreement between methods doesn't show that they're right.", "quantities": [{"quantity": "F 1s binding energy from the clean face's vacuum level, in eV", "methods_and_checks": ["Plane-wave PAW DFT in VASP 6.6.1, as the difference of total energies with and without a core hole, corrected on a surface for the hole's periodic images. Each functional takes the same structure, which r²SCAN+rVV10 in our DFT code relaxed, mostly from a learned potential's proposal. Each element's binding energies are tied to one measured line, so the functionals' agreement on their size shows little, and it's their changes between members that test them. The runs have a frozen core, and on our test molecules r²SCAN's 2p shifts of Al, Si, P and S were on average 6 to 7% larger than all-electron PySCF's, by up to 0.6 eV, and some metals' were off by as large a share or more. A small shift whose initial- and final-state parts nearly cancel can be off by a larger one. A member with unlike atoms of an element gives the sort that its note names. Unless the quantity names an element, that atom can be of another element from one member to the next, as the one that binds comes first. Outside metals each face has its own zero, its vacuum level, so a change of binding energy between faces includes that of their potentials, and spectra wouldn't show it as it stands. Members can differ in their site and coverage, and their own records have the known errors."], "members": [{"member": "fluorinated monoclinic HfO₂(-111), with 18.3 F per nm²", "note": "1s of F in HF, bonded to H, and to Hf of the surface; its sort is unchecked against measurements", "r²SCAN": 693.69, "HSE06": 693.69, "PBEsol": 693.5}, {"member": "hydroxylated monoclinic HfO₂(-111), with 2.3 terminal OH and 2.3 bridging OH per nm²", "note": "1s of F in HF, bonded to H, and to Hf of the surface; its sort is unchecked against measurements", "r²SCAN": 691.72, "HSE06": 691.68, "PBEsol": 691.6}], "agreement": {"margin": 0.1, "all methods": {"on_each_member's_sign": {"agree": 2, "disagree": 0}, "on_each_pair's_order": {"agree": 1, "disagree": 0}}, "HSE06 against r²SCAN": {"on_each_member's_sign": {"agree": 2, "disagree": 0}, "on_each_pair's_order": {"agree": 1, "disagree": 0}, "mean_difference": -0.02, "mean_absolute_difference_as_percent_of_the_mean_size": 0.0, "mean_absolute_difference_in_changes_between_members_as_percent_of_their_mean_size": 2.0}, "PBEsol against r²SCAN": {"on_each_member's_sign": {"agree": 2, "disagree": 0}, "on_each_pair's_order": {"agree": 1, "disagree": 0}, "mean_difference": -0.155, "mean_absolute_difference_as_percent_of_the_mean_size": 0.0, "mean_absolute_difference_in_changes_between_members_as_percent_of_their_mean_size": 3.6}}}, {"quantity": "shift from free HF's F bonded to H, in eV", "methods_and_checks": ["Plane-wave PAW DFT in VASP 6.6.1, as the difference of total energies with and without a core hole, corrected on a surface for the hole's periodic images. Each functional takes the same structure, which r²SCAN+rVV10 in our DFT code relaxed, mostly from a learned potential's proposal. Each element's binding energies are tied to one measured line, so the functionals' agreement on their size shows little, and it's their changes between members that test them. The runs have a frozen core, and on our test molecules r²SCAN's 2p shifts of Al, Si, P and S were on average 6 to 7% larger than all-electron PySCF's, by up to 0.6 eV, and some metals' were off by as large a share or more. A small shift whose initial- and final-state parts nearly cancel can be off by a larger one. A member with unlike atoms of an element gives the sort that its note names. Unless the quantity names an element, that atom can be of another element from one member to the next, as the one that binds comes first. Outside metals each face has its own zero, its vacuum level, so a change of binding energy between faces includes that of their potentials, and spectra wouldn't show it as it stands. Members can differ in their site and coverage, and their own records have the known errors."], "members": [{"member": "fluorinated monoclinic HfO₂(-111), with 18.3 F per nm²", "note": "1s of F in HF, bonded to H, and to Hf of the surface; counted from free HF's F bonded to H; its sort is unchecked against measurements", "r²SCAN": -0.62, "HSE06": -0.62, "PBEsol": -0.8}, {"member": "hydroxylated monoclinic HfO₂(-111), with 2.3 terminal OH and 2.3 bridging OH per nm²", "note": "1s of F in HF, bonded to H, and to Hf of the surface; counted from free HF's F bonded to H; its sort is unchecked against measurements", "r²SCAN": -2.59, "HSE06": -2.63, "PBEsol": -2.71}], "agreement": {"margin": 0.1, "all methods": {"on_each_member's_sign": {"agree": 2, "disagree": 0}, "on_each_pair's_order": {"agree": 1, "disagree": 0}}, "HSE06 against r²SCAN": {"on_each_member's_sign": {"agree": 2, "disagree": 0}, "on_each_pair's_order": {"agree": 1, "disagree": 0}, "mean_difference": -0.02, "mean_absolute_difference_as_percent_of_the_mean_size": 1.2, "mean_absolute_difference_in_changes_between_members_as_percent_of_their_mean_size": 2.0}, "PBEsol against r²SCAN": {"on_each_member's_sign": {"agree": 2, "disagree": 0}, "on_each_pair's_order": {"agree": 1, "disagree": 0}, "mean_difference": -0.15, "mean_absolute_difference_as_percent_of_the_mean_size": 9.3, "mean_absolute_difference_in_changes_between_members_as_percent_of_their_mean_size": 3.0}}}, {"quantity": "shift from the substrate's own line, of a surface atom that the species has changed, in eV", "methods_and_checks": ["Plane-wave PAW DFT in VASP 6.6.1, as the difference of total energies with and without a core hole, corrected on a surface for the hole's periodic images. Each functional takes the same structure, which r²SCAN+rVV10 in our DFT code relaxed, mostly from a learned potential's proposal. Each element's binding energies are tied to one measured line, so the functionals' agreement on their size shows little, and it's their changes between members that test them. The runs have a frozen core, and on our test molecules r²SCAN's 2p shifts of Al, Si, P and S were on average 6 to 7% larger than all-electron PySCF's, by up to 0.6 eV, and some metals' were off by as large a share or more. A small shift whose initial- and final-state parts nearly cancel can be off by a larger one. A member with unlike atoms of an element gives the sort that its note names. Unless the quantity names an element, that atom can be of another element from one member to the next, as the one that binds comes first. Outside metals each face has its own zero, its vacuum level, so a change of binding energy between faces includes that of their potentials, and spectra wouldn't show it as it stands. Members can differ in their site and coverage, and their own records have the known errors."], "members": [{"member": "fluorinated monoclinic HfO₂(-111), with 18.3 F per nm²", "note": "4f7/2 of surface Hf bonded to 3 O and 4 F, and to F of the species; its sort is unchecked against measurements", "r²SCAN": 1.1, "HSE06": 1.14, "PBEsol": 1.05}, {"member": "hydroxylated monoclinic HfO₂(-111), with 2.3 terminal OH and 2.3 bridging OH per nm²", "note": "4f7/2 of surface Hf bonded to 6 O, and to F of the species; its sort is unchecked against measurements", "r²SCAN": 0.3, "HSE06": 0.32, "PBEsol": 0.29}], "agreement": {"margin": 0.1, "all methods": {"on_each_member's_sign": {"agree": 2, "disagree": 0}, "on_each_pair's_order": {"agree": 1, "disagree": 0}}, "HSE06 against r²SCAN": {"on_each_member's_sign": {"agree": 2, "disagree": 0}, "on_each_pair's_order": {"agree": 1, "disagree": 0}, "mean_difference": 0.03, "mean_absolute_difference_as_percent_of_the_mean_size": 4.3, "mean_absolute_difference_in_changes_between_members_as_percent_of_their_mean_size": 2.5}, "PBEsol against r²SCAN": {"on_each_member's_sign": {"agree": 2, "disagree": 0}, "on_each_pair's_order": {"agree": 1, "disagree": 0}, "mean_difference": -0.03, "mean_absolute_difference_as_percent_of_the_mean_size": 4.3, "mean_absolute_difference_in_changes_between_members_as_percent_of_their_mean_size": 5.0}}}]}